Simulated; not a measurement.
{"formula": "Ag2USb2S6", "space_group": "C2/m", "property": "band gap", "method": {"name": "HSE06, without phonons or spin–orbit coupling", "program": "dft", "known_error": "We have no test on such magnets, and in our tests on four magnetic dioxides of actinides HSE06 missed the measured gap by 0.3 eV on average."}, "notes": ["Whether the gap is direct is judged in the zone of the magnetic cell, which is twice as large as the crystal's primitive cell and folds its bands.", "HSE06 with spin–orbit coupling isn't set up here for magnets.", "Spin–orbit coupling, which is left out, splits a partly filled f shell, and may change this gap markedly.", "The remaining notes are on the crystal's structure and ground state.", "A partly filled 5f shell has several states in r²SCAN, and a calculation can end in one that is up to 0.1 eV per atom above the lowest, with another gap and another ranking of the magnetic orders.", "The ground state's moments on uranium are the spins alone, without the orbital moments that spin–orbit coupling brings. The real moments on uranium, and their order, may be quite different, or they may vanish.", "r²SCAN puts the filled 5f levels of uranium too high and the empty ones too low, so the real gap may be much wider than r²SCAN's.", "r²SCAN can choose the wrong magnetic order, or give one to a crystal that really has none."], "values": {"band_gap_eV": 1.53, "gap_type": "indirect", "least_direct_gap_eV": 1.69, "band_gap_with_spin_orbit_eV": null}, "structure": {"cell": {"a": 6.978, "b": 12.166, "c": 6.473, "beta": 103.92}, "sites": [["Ag", "4g", 0, 0.126, 0], ["U", "2c", 0, 0, 0.5], ["Sb", "4h", 0, 0.3242, 0.5], ["S", "4i", 0.2643, 0, 0.2644], ["S", "8j", 0.2144, 0.1707, 0.732]], "relaxed_in": "r²SCAN", "starting_structure": "a calculated one from the Alexandria database"}, "ground_state": {"method": "r²SCAN", "program": "dft", "energy_above_hull_meV_per_atom": 56, "band_gap_eV": 0.85, "band_gap_with_spin_orbit_eV": 0.71, "magnetic_order": "antiferromagnetic"}, "run_times": {"this_property": ["HSE06 single point with band energies, 2 runs (22 atoms, 18 k-points, bands at 7 k-points, spin-polarised): 13 to 37 min each on 32 vCPUs (Intel Xeon).", "PBEsol+U single point, 2 runs (22 atoms, 8 k-points, spin-polarised): 29 s to 9.2 min each on 4 vCPUs (Intel Xeon).", "PBEsol+U search for the lowest filling of the orbitals (22 atoms, 8 k-points, spin-polarised, light settings): 6.7 min on 4 vCPUs (Intel Xeon).", "Together these used 28 vCPU-hours."]}}